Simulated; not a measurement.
{"formula": "SrCaPt2Zn2", "space_group": "P-3m1", "property": "Bader charges", "method": {"name": "r²SCAN, with Bader's analysis of the density", "program": "our DFT code", "known_error": "In our tests on over 100 crystals, our DFT code's and VASP's mean charges of an element differed by 0.01 e in the median, and by about 0.3 e at most, in perchlorates, where our DFT code's match a calculation with all the electrons."}, "notes": ["A Bader charge is not an oxidation state: in a salt it's usually smaller, and in an alloy it also counts how the atoms share the space.", "Our own script averages the atoms' charges, and gives any maximum of the density on a bond between two like atoms of a non-metal or metalloid to those atoms.", "Electrons between the atoms, as in an electride, count as an atom's unless the density has a maximum there.", "The values leave out spin–orbit coupling."], "structure": {"cell": {"a": 4.36, "c": 8.015}, "sites": [["Sr", "1a", 0, 0, 0], ["Ca", "1b", 0, 0, 0.5], ["Pt", "2d", "1/3", "2/3", 0.2707], ["Zn", "2d", "1/3", "2/3", 0.7251]], "relaxed_in": "r²SCAN", "starting_structure": "a calculated one from the Alexandria database"}, "values": {"mean_charges_e": {"Sr": 1.42, "Ca": 1.41, "Pt": -1.49, "Zn": 0.07}, "mean_basin_volumes_Å3": {"Sr": 19.3, "Ca": 13.2, "Pt": 31.8, "Zn": 18.0}}, "ground_state": {"method": "r²SCAN", "program": "our DFT code", "energy_above_hull_meV_per_atom": 26, "magnetic_order": "none"}, "run_times": {"this_property": ["Our DFT code, r²SCAN single point with Bader charges (6 atoms, 882 k-points): 20 s on 4 vCPUs (AMD EPYC)."]}}